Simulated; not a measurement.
{"formula": "Sr2MgIr3Sn4", "space_group": "P-4m2", "property": "electric field gradients and quadrupole couplings", "method": {"name": "r²SCAN", "program": "dft", "known_error": "These runs use's own PAW data, which differ from the ground state's."}, "notes": ["The gradients are for atoms at rest. Vzz is the tensor's principal value of largest size. A coupling is the size of eQVzz/h, for the isotope's tabulated quadrupole moment Q (Stone, IAEA, INDC(NDS)-0833, 2021). A site's number counts its element's sites in the structure's order.", "Spin–orbit coupling is left out, which can move the gradients at and beside Ir and Sn. In our tests it moved some heavy elements' by next to nothing, and Bi's in Bi₂Se₃ by over half."], "caution": "Some of these results are doubtful; see the notes after them.", "structure": {"cell": {"a": 4.522, "c": 11.32}, "sites": [["Sr", "2g", 0, 0.5, 0.257], ["Mg", "1a", 0, 0, 0], ["Ir", "1b", 0.5, 0.5, 0], ["Ir", "2g", 0, 0.5, 0.6258], ["Sn", "1c", 0.5, 0.5, 0.5], ["Sn", "1d", 0, 0, 0.5], ["Sn", "2g", 0, 0.5, 0.8591]], "relaxed_in": "r²SCAN", "starting_structure": "a calculated one from the Alexandria database"}, "values": {"sites": {"Sr": {"Vzz_1e21_V_per_m2": 3.64, "asymmetry": 0.27, "isotope": "87Sr", "quadrupole_coupling_size_MHz": 26.9, "highest_NQR_line_MHz": 4.45}, "Mg": {"Vzz_1e21_V_per_m2": 0.45, "asymmetry": 0.0, "isotope": "25Mg", "quadrupole_coupling_size_MHz": 2.18, "highest_NQR_line_MHz": 0.655}, "Ir1": {"Vzz_1e21_V_per_m2": -1.91, "asymmetry": 0.0, "Vzz_axis": "along c", "isotope": "191Ir", "quadrupole_coupling_size_MHz": 37.8, "highest_NQR_line_MHz": 18.9}, "Ir2": {"Vzz_1e21_V_per_m2": -7.35, "asymmetry": 0.41, "Vzz_axis": "along c (towards a neighbouring Sn)", "isotope": "191Ir", "quadrupole_coupling_size_MHz": 145, "highest_NQR_line_MHz": 74.5}, "Sn1": {"Vzz_1e21_V_per_m2": -7.62, "asymmetry": 0.0}, "Sn2": {"Vzz_1e21_V_per_m2": -7.4, "asymmetry": 0.0}, "Sn3": {"Vzz_1e21_V_per_m2": -4.75, "asymmetry": 0.07}}}, "ground_state": {"method": "r²SCAN", "program": "dft", "energy_above_hull_meV_per_atom": 89, "magnetic_order": "none"}, "notes_on_the_results": {"notes": ["At Ir1, a coarser mesh of k-points changes the gradient by 19%.", "By Löwdin's projections in the DFT code, Ir1's d orbitals hold 8.27 electrons, and dxy + dx²−y² − (dxz + dyz)/2 − dz² is +0.01, with z along the axis of Vzz; Ir2's d orbitals hold 8.27 electrons, and dxy + dx²−y² − (dxz + dyz)/2 − dz² is 0.00, with z along the axis of Vzz. These counts move charge from anions to cations, so they compare only between sites with like neighbours, and to about 0.03 electron. A positive imbalance makes Vzz more positive, but uneven p orbitals, which aren't counted, often outweigh it.", "The gradient at Ir1 and Ir2 is less sure than the known error says.", "At Sr, Mg, Sn1, Sn2 and Sn3, a coarser mesh of k-points may change the gradient by up to a quarter, or by 0.04 × 10²¹ V/m² where it is small."]}, "run_times": {"this_property": ["r²SCAN single point with electric field gradients (10 atoms, 1,620 k-points): 3.4 min on 4 vCPUs (Intel Xeon).", "r²SCAN single point with electric field gradients on a coarser k-mesh as a check (10 atoms, 784 k-points): 39 s on 4 vCPUs (Intel Xeon).", "r²SCAN single point (10 atoms, 384 k-points): 78 s on 4 vCPUs (Intel Xeon).", "Together these used 21 vCPU-minutes."]}}